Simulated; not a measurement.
{"material": "amorphous Hf₀.₇Al₀.₃O₁.₃₅N₀.₃₄ on Si", "family": "amorphous insulators on silicon, germanium and other cubic channels", "design": {"channel": "Si", "host": "Hf", "guest": "Al", "share": 0.3, "nitrogen": 0.2}, "what": "one cell of amorphous Hf₀.₇Al₀.₃O₁.₃₅N₀.₃₄", "formula": "Al12Hf28N14O53", "method": "Quenched from the melt with the learned potential PET-MAD, which also gave the vibrations, and relaxed with its cell in r²SCAN (our DFT code). The gap with vibrations is from one snapshot, so its difference from the gap at rest is noisy. A gap is at Γ. It passes over one filled level for every 20 anions, and up to as many empty ones that are spread over fewer than ten atoms. The optical permittivity is from r²SCAN in VASP.", "check_against_measurements": {"summary": "This method failed its check, against internal photoemission from one group on 12 channels and photoemission from seven groups on silicon. Between channels, a change in the insulator's conduction edge over the channel's valence edge was 0.68 eV off (root mean square), where 0.5 was allowed and predicting no change gives 0.70. A change of insulator was 0.69 eV off for electrons, against 0.64, and 0.87 for holes, against 0.92. Without silica, both were about twice as far off as predicting no change. Against internal photoemission, the conduction edges of insulators other than silica lay 0.5 eV too low on silicon, on average, and 0.5 eV too high on germanium. Barriers for holes were 0.7 eV too high on average, and Al₂O₃'s and HfO₂'s on silicon 0.9 to 2.3 eV too high. Nine of the alloy channels weren't compared, SiGe among them. The channel's gap, which the barrier for electrons subtracts, is unchecked, as are the density, the permittivity and the bonds.", "properties": {}}, "caveats": ["By our own rule, a cell is partly crystallised if its cations' strongest Bragg peak is over half a perfect crystal's. Glassy ones have 0.15 to 0.4 of it, and some lie between.", "The hybrid's gaps of these glasses can miss those of real films by about 2 eV either way. Silica's is 9.9 eV against a measured 8.9 (Afanas'ev and Stesmans, 2000)."], "quench_ps": 13.8, "partly_crystallised": false, "density_g_cm3": 7.418, "optical_permittivity_zz": 4.1, "gap_ev": {"r2scan": 3.547, "hse06": 4.265, "dielectric_dependent_pbe0": 4.969, "dielectric_dependent_pbe0_with_vibrations": 5.054}, "cations": {"Al": {"anions_around": 4.25, "median_bond_angstrom": 1.811}, "Hf": {"anions_around": 6.0, "median_bond_angstrom": 2.117}}, "largest_force_left_ev_angstrom": 0.059, "structure_from_learned_potential": {"lattice_angstrom": [[11.281, 0.0, 0.0], [0.0, 11.281, 0.0], [0.0, 0.0, 11.281]], "sites_fractional": [["O", 0.784, 0.836, 0.3855], ["O", 0.9913, 0.2658, 0.0646], ["O", 0.4519, 0.6624, 0.4751], ["O", 0.5008, 0.937, 0.7519], ["N", 0.2523, 0.6802, 0.2901], ["O", 0.5612, 0.5952, 0.0117], ["Hf", 0.5176, 0.1106, 0.7094], ["Hf", 0.8738, 0.6157, 0.8999], ["Hf", 0.6186, 0.6239, 0.5257], ["O", 0.799, 0.5592, 0.1466], ["Hf", 0.2431, 0.9897, 0.0584], ["O", 0.4896, 0.9241, 0.348], ["N", 0.0461, 0.6472, 0.9826], ["Hf", 0.4688, 0.9844, 0.9258], ["Hf", 0.308, 0.5702, 0.8817], ["O", 0.5857, 0.1239, 0.9496], ["Al", 0.5801, 0.7143, 0.9087], ["Hf", 0.5718, 0.0795, 0.3986], ["O", 0.4153, 0.9728, 0.1035], ["O", 0.8585, 0.9669, 0.678], ["Al", 0.796, 0.0637, 0.1109], ["Al", 0.1114, 0.4186, 0.3157], ["Hf", 0.3211, 0.2824, 0.9395], ["O", 0.9626, 0.6236, 0.7516], ["N", 0.2956, 0.9246, 0.8897], ["N", 0.9802, 0.9464, 0.4483], ["Hf", 0.3538, 0.7967, 0.3871], ["O", 0.196, 0.3453, 0.139], ["O", 0.9864, 0.7626, 0.2518], ["N", 0.6519, 0.0397, 0.1943], ["Al", 0.9382, 0.2978, 0.4119], ["O", 0.0073, 0.4389, 0.4359], ["O", 0.9214, 0.2083, 0.5523], ["O", 0.7417, 0.0585, 0.4609], ["Hf", 0.5777, 0.2108, 0.1297], ["N", 0.4592, 0.6742, 0.8082], ["Al", 0.2325, 0.0736, 0.803], ["N", 0.4102, 0.2597, 0.0995], ["O", 0.5846, 0.2973, 0.7605], ["Al", 0.1033, 0.217, 0.1687], ["N", 0.2007, 0.4189, 0.8964], ["O", 0.8916, 0.2345, 0.8066], ["O", 0.7024, 0.3866, 0.9357], ["Hf", 0.1434, 0.9097, 0.5462], ["Hf", 0.5308, 0.3412, 0.5864], ["Al", 0.808, 0.1004, 0.601], ["Al", 0.8753, 0.942, 0.8351], ["O", 0.4295, 0.4284, 0.8913], ["O", 0.2153, 0.9152, 0.3783], ["O", 0.3714, 0.4182, 0.6143], ["Hf", 0.8714, 0.8183, 0.5547], ["O", 0.8723, 0.7966, 0.8788], ["Hf", 0.1162, 0.6869, 0.1558], ["Hf", 0.5862, 0.4816, 0.8358], ["O", 0.5617, 0.2303, 0.3095], ["O", 0.6978, 0.7533, 0.1885], ["O", 0.1882, 0.5794, 0.5322], ["O", 0.5796, 0.8507, 0.9866], ["N", 0.9072, 0.0235, 0.2172], ["O", 0.1391, 0.863, 0.1174], ["O", 0.1617, 0.0773, 0.203], ["O", 0.4344, 0.4955, 0.2037], ["Hf", 0.6103, 0.583, 0.1765], ["Al", 0.8396, 0.9816, 0.3585], ["O", 0.6992, 0.3122, 0.512], ["O", 0.3023, 0.8109, 0.5602], ["O", 0.0379, 0.7998, 0.6415], ["O", 0.6086, 0.5023, 0.6541], ["Hf", 0.8297, 0.6837, 0.3016], ["O", 0.7022, 0.6301, 0.8502], ["Al", 0.3433, 0.3664, 0.2031], ["Hf", 0.0144, 0.1415, 0.9146], ["O", 0.6437, 0.3903, 0.1681], ["O", 0.0325, 0.9629, 0.8632], ["Hf", 0.5688, 0.8802, 0.1755], ["O", 0.701, 0.118, 0.7154], ["N", 0.6928, 0.5689, 0.3657], ["O", 0.7586, 0.2148, 0.0664], ["O", 0.5087, 0.4337, 0.434], ["Hf", 0.0698, 0.7675, 0.832], ["O", 0.9136, 0.4486, 0.9635], ["N", 0.2195, 0.694, 0.783], ["Hf", 0.3377, 0.5124, 0.4752], ["O", 0.0582, 0.2663, 0.3117], ["Hf", 0.6686, 0.3823, 0.3588], ["O", 0.7105, 0.7511, 0.595], ["O", 0.2225, 0.9983, 0.6671], ["O", 0.9141, 0.6609, 0.4758], ["O", 0.0609, 0.5151, 0.2001], ["O", 0.1006, 0.1747, 0.7585], ["Hf", 0.0831, 0.4537, 0.0185], ["Hf", 0.3522, 0.8069, 0.7396], ["Hf", 0.8206, 0.3819, 0.1059], ["Al", 0.9942, 0.265, 0.6871], ["O", 0.8333, 0.3284, 0.2943], ["Al", 0.359, 0.6286, 0.1835], ["N", 0.4947, 0.1556, 0.5426], ["O", 0.0194, 0.4095, 0.6669], ["O", 0.8333, 0.0488, 0.9471], ["O", 0.2783, 0.6241, 0.0517], ["O", 0.4778, 0.7224, 0.2176], ["Hf", 0.0271, 0.5575, 0.5834], ["Hf", 0.7211, 0.2192, 0.8702], ["O", 0.2676, 0.4041, 0.3449], ["Hf", 0.06, 0.94, 0.2727], ["N", 0.185, 0.1396, 0.9716], ["N", 0.378, 0.1522, 0.8205]]}, "structure_after_r2scan": {"lattice_angstrom": [[11.517, 0.139, -0.298], [0.139, 11.35, 0.012], [-0.298, 0.012, 10.909]], "sites_fractional": [["O", 0.7864, 0.8278, 0.4037], ["O", 0.989, 0.2809, 0.0619], ["O", 0.4582, 0.6678, 0.4847], ["O", 0.4849, 0.9379, 0.7601], ["N", 0.2588, 0.6694, 0.2994], ["O", 0.5664, 0.5897, 0.0165], ["Hf", 0.5097, 0.1098, 0.7111], ["Hf", 0.8812, 0.6277, 0.8649], ["Hf", 0.6248, 0.6185, 0.5362], ["O", 0.7999, 0.5566, 0.1602], ["Hf", 0.2254, 0.9874, 0.0528], ["O", 0.487, 0.9241, 0.3518], ["N", 0.0483, 0.6418, 0.9706], ["Hf", 0.4542, 0.9961, 0.9339], ["Hf", 0.304, 0.5632, 0.882], ["O", 0.5787, 0.1226, 0.942], ["Al", 0.5808, 0.7132, 0.9159], ["Hf", 0.5691, 0.0798, 0.395], ["O", 0.3926, 0.9605, 0.103], ["O", 0.8567, 0.9796, 0.6682], ["Al", 0.7779, 0.0569, 0.1064], ["Al", 0.1292, 0.4062, 0.3037], ["Hf", 0.3166, 0.2832, 0.9394], ["O", 0.9352, 0.6375, 0.6978], ["N", 0.2683, 0.9335, 0.8719], ["N", 0.984, 0.9351, 0.4443], ["Hf", 0.3532, 0.8011, 0.3888], ["O", 0.2009, 0.3505, 0.1462], ["O", 0.9845, 0.7553, 0.2379], ["N", 0.6316, 0.0409, 0.185], ["Al", 0.9617, 0.2878, 0.4007], ["O", 0.0314, 0.4268, 0.43], ["O", 0.928, 0.2069, 0.5392], ["O", 0.7365, 0.0581, 0.4545], ["Hf", 0.5812, 0.2213, 0.131], ["N", 0.4622, 0.6617, 0.809], ["Al", 0.2277, 0.0806, 0.7751], ["N", 0.4117, 0.2575, 0.1046], ["O", 0.5739, 0.2909, 0.7658], ["Al", 0.1176, 0.2139, 0.1529], ["N", 0.1977, 0.4207, 0.8927], ["O", 0.8815, 0.2275, 0.7912], ["O", 0.7002, 0.382, 0.9397], ["Hf", 0.1416, 0.9138, 0.5419], ["Hf", 0.5357, 0.338, 0.586], ["Al", 0.793, 0.1246, 0.5949], ["Al", 0.8776, 0.9545, 0.8286], ["O", 0.4281, 0.4241, 0.8975], ["O", 0.2077, 0.903, 0.3656], ["O", 0.3878, 0.4235, 0.6183], ["Hf", 0.8841, 0.8008, 0.5834], ["O", 0.8978, 0.8054, 0.8577], ["Hf", 0.1182, 0.6797, 0.1565], ["Hf", 0.5781, 0.4839, 0.8443], ["O", 0.5758, 0.2363, 0.3146], ["O", 0.6897, 0.7504, 0.1978], ["O", 0.2011, 0.5734, 0.5478], ["O", 0.5613, 0.8502, 0.9896], ["N", 0.884, 0.0057, 0.2188], ["O", 0.1303, 0.8471, 0.0824], ["O", 0.1322, 0.0619, 0.192], ["O", 0.4387, 0.4931, 0.2072], ["Hf", 0.6113, 0.5809, 0.1909], ["Al", 0.8369, 0.9696, 0.3713], ["O", 0.7093, 0.2863, 0.5301], ["O", 0.3034, 0.8156, 0.5653], ["O", 0.0536, 0.832, 0.6733], ["O", 0.6232, 0.4931, 0.6653], ["Hf", 0.8351, 0.6819, 0.3076], ["O", 0.707, 0.6406, 0.8637], ["Al", 0.3511, 0.3664, 0.209], ["Hf", 0.0145, 0.1565, 0.9169], ["O", 0.6499, 0.3941, 0.177], ["O", 0.0261, 0.9851, 0.8861], ["Hf", 0.5615, 0.8753, 0.1821], ["O", 0.6881, 0.111, 0.713], ["N", 0.7091, 0.5633, 0.3818], ["O", 0.7579, 0.2131, 0.0709], ["O", 0.529, 0.4423, 0.4377], ["Hf", 0.0973, 0.7984, 0.8654], ["O", 0.9042, 0.4634, 0.9511], ["N", 0.2224, 0.7005, 0.7928], ["Hf", 0.345, 0.5224, 0.4764], ["O", 0.0755, 0.2571, 0.3026], ["Hf", 0.6898, 0.3757, 0.372], ["O", 0.7239, 0.7375, 0.6091], ["O", 0.2132, 0.0433, 0.6219], ["O", 0.9403, 0.6645, 0.4665], ["O", 0.0651, 0.5132, 0.1954], ["O", 0.0987, 0.1829, 0.7621], ["Hf", 0.075, 0.4569, 0.0089], ["Hf", 0.3554, 0.7979, 0.7439], ["Hf", 0.8191, 0.3897, 0.0981], ["Al", 0.9875, 0.2655, 0.6802], ["O", 0.8433, 0.3262, 0.2979], ["Al", 0.3613, 0.6248, 0.1888], ["N", 0.4908, 0.1576, 0.538], ["O", 0.0087, 0.4109, 0.6761], ["O", 0.8142, 0.047, 0.9412], ["O", 0.2773, 0.6216, 0.0531], ["O", 0.4742, 0.7204, 0.2219], ["Hf", 0.0386, 0.5447, 0.5736], ["Hf", 0.7171, 0.2116, 0.8695], ["O", 0.2817, 0.401, 0.3527], ["Hf", 0.0401, 0.9291, 0.2646], ["N", 0.1809, 0.1593, 0.9927], ["N", 0.368, 0.1493, 0.8225]]}, "run_times": ["r²SCAN and HSE06 on the channel's crystal in our DFT code (8 atoms): 26 s on 16 vCPUs (Intel Xeon).", "melt, quench and vibrations of the glass with PET-MAD, 6 runs (107 atoms): 1,385 to 3,462 s each on 4 vCPUs (AMD EPYC, Intel Xeon).", "r²SCAN relaxation of the glass in our DFT code, 6 runs (107 atoms): 176 to 462 s each on 16 vCPUs (AMD EPYC, Intel Xeon).", "levels of the glass in our DFT code, once with HSE06 and twice with dielectric-dependent PBE0, 6 runs (107 atoms): 370 to 725 s each on 16 vCPUs (AMD EPYC, Intel Xeon).", "melt and quench of the insulator on the channel with PET-MAD, 10 runs (218 atoms): 1,037 to 1,689 s each on 16 vCPUs (AMD EPYC).", "r²SCAN relaxation of the stack in our DFT code, 10 runs (218 atoms): 164 to 442 s each on 16 vCPUs (Intel Xeon)."]}